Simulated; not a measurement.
{"formula": "BaAgP3O9", "space_group": "P2_12_12_1", "property": "point defect", "of": {"defect": "Sr on Ag's site"}, "method": {"name": "HSE06 supercell at one k-point, with the atoms held where r²SCAN left them after a search in PBEsol, and corrected for its size", "program": "VASP 6.6.1, with our DFT code for the band gap and the permittivities, and pydefect 0.10.1 for the correction", "known_error": "Twenty donors' levels were 0.13 eV from measured ones on average, but the eight deeper than 0.1 eV were 0.3 off and the worst 1.2."}, "notes": ["Charges from +1 to −1 were calculated, in a supercell of 112 atoms whose images lie 11.8 Å apart. There, at one mean-value k-point, away from Γ, VASP relaxed ten defect structures with PBEsol, and then, with r²SCAN, the best at each charge that the defect held. A relaxation stops, often at its first step in the second functional, once it is predicted to gain under 4 meV more in the first or 8 meV in the second, and that gain is counted. One that runs out of steps may have up to 50 meV left. The size correction (after Kumagai and Oba) uses a static permittivity of 6.3 to 7.2 by axis.", "Only the nearest neighbours are listed, so longer bonds may be left out.", "The remaining notes are on the crystal's structure and ground state.", "r²SCAN puts Cu's and Ag's filled d levels too high, so such a compound's gap is typically 0.8 to 1.5 eV too narrow, and can close."], "caution": "Some of these results are doubtful; see the notes after them.", "values": {"host_band_gap_eV": 5.13, "stable_charges": [1, 0], "further_charges_may_be_stable": true, "transition_levels": [{"charges": "+1/0", "above_valence_band_eV": null, "below_conduction_band_eV": null}]}, "structure": {"cell": {"a": 5.91, "b": 11.113, "c": 12.358}, "sites": [["Ag", "4a", 0.1029, 0.0166, 0.3665], ["Ba", "4a", 0.0958, 0.3904, 0.4187], ["P", "4a", 0.0896, 0.2956, 0.6854], ["P", "4a", 0.1055, 0.6537, 0.6432], ["P", "4a", 0.1113, 0.9138, 0.6317], ["O", "4a", -0.0075, 0.0627, 0.9308], ["O", "4a", 0.0139, 1.001, 0.5526], ["O", "4a", 0.0837, 0.1797, 0.763], ["O", "4a", 0.0766, 0.4021, 0.7732], ["O", "4a", 0.1062, 0.7815, 0.5806], ["O", "4a", 0.1154, 0.7979, 0.886], ["O", "4a", 0.1633, 0.0587, 0.1796], ["O", "4a", 0.1733, 0.3673, 0.1978], ["O", "4a", 0.1886, 0.6994, 0.1287]], "relaxed_in": "r²SCAN", "starting_structure": "a measured one from the Crystallography Open Database"}, "ground_state": {"method": "r²SCAN", "program": "our DFT code", "energy_above_hull_meV_per_atom": 0, "magnetic_order": "none"}, "notes_on_the_results": {"notes": ["VASP then ran HSE06 on two of the defect's structures and on the perfect cell, with the atoms held. Those are the states that were stable in r²SCAN or might become so, and the hybrid hasn't tested any other charge. The valence-band top is the perfect cell's highest level, moved by r²SCAN's step from its k-point to the true top, and the gap of 5.1 eV is HSE06's by our DFT code.", "As the Fermi level rises through the gap, the defect's charge goes from +1 to 0. (+1/0) isn't settled: at a charge of 0, the study in r²SCAN, with self-interaction taken out, traps its electron, and the hybrid binds it less than that study does, and by under 0.6 eV if at all, on a structure from that study. It isn't known whether the defect can turn negative.", "Counting from the valence-band top, the study from r²SCAN's energies, in the same gap, has (+1/0) at 4.16 eV. That study's energy at a charge of 0 isn't plain r²SCAN's, whose self-interaction tends to spread a carrier. The trapped electron's energy is taken from its orbital, as calculated in the same structure without that carrier. Not all of that study's levels are settled.", "At a charge of +1, it has 6 O at 2.44 to 2.58 Å, where Ag had 6 O at 2.36 to 2.67 Å.", "With self-interaction taken out, the study in r²SCAN traps an electron 0.97 eV from the conduction-band bottom, at a charge of 0. Methods can differ by half an eV or more on such a carrier, even on one structure.", "At a charge of −1 the extra electrons spread widely from each of the search's usual starting structures that settled in PBEsol, whose conduction band lies too low. So four distorted starting structures were relaxed again at a k-point where that band lies 0.61 eV higher. None gave a settled structure with those electrons localised in the gap. A DX centre isn't ruled out.", "These further numbers aren't settled. A state at a charge of 0 isn't counted, since a carrier is bound less than in r²SCAN with its self-interaction taken out. If it is counted, then by HSE06's own states, at +1 and 0, (+1/0) lies 0.04 eV inside the conduction band.", "No starting structure put a second electron into the first one's distortion, so a state with two may lie lower than any here, which would deepen its level or add one.", "HSE06 often makes so wide a gap too narrow, by a few tenths of an eV or, in the widest, by over 2 eV, so levels may lie further from one edge or both than is given, and one just inside the true gap may be missed."]}, "run_times": {"this_property": ["Our DFT code, r²SCAN single point (56 atoms, 12 k-points): 60 s on 4 vCPUs (AMD EPYC).", "Our DFT code, HSE06 single point with band energies (56 atoms, 8 k-points, bands at 1 k-point): 4.8 min on 32 vCPUs (AMD EPYC).", "Our DFT code, r²SCAN single point with band energies (56 atoms, 45 k-points, bands at 4 k-points): 41 s on 16 vCPUs (AMD EPYC).", "Our DFT code, r²SCAN DFPT Γ-point phonons, permittivity and Born charges with their ground state (56 atoms, 12 k-points, further k-points of its own for the field's response): 6.8 min on 16 vCPUs (AMD EPYC).", "pydefect, finite-size charge corrections, 17 runs: 2 to 3 s each on 4 vCPUs, summing to 42 s.", "Its runs, timed or not, include those on the perfect crystal, and the semilocal search for the defect's structures."]}}